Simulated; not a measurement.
{"formula": "Mg4Rh5Ir", "space_group": "P4/mmm", "property": "plasma frequency and Fermi velocity", "method": {"name": "r²SCAN", "program": "The DFT code and BoltzTraP2 26.3.1", "known_error": "In our tests on 28 metals, its plasma frequencies missed the measured ones by 13% in the median and were mostly too high, most of all in the magnets Fe and FeSn, at 1.7 and 2.6 times the measured."}, "notes": ["BoltzTraP2 interpolated the bands from 1248 irreducible k-points. The sums over the Fermi surface are at 300 K, without spin–orbit coupling. The plasma frequency is Drude's, unscreened. All electrons are taken to have one mean free path λ, which isn't calculated. Correlations that make electrons heavier are left out.", "These are the figures of the magnetic order that is given, and can change much with that order.", "The remaining notes are on the crystal's structure and ground state.", "The magnetic orders were compared without spin–orbit coupling, which is strong on Ir, and can change which is lowest.", "r²SCAN can give a metal moments that are too large, or that the real one lacks, and can choose the wrong order."], "structure": {"cell": {"a": 3.038, "c": 15.823}, "sites": [["Mg", "2g", 0, 0, 0.0982], ["Mg", "2g", 0, 0, 0.2948], ["Rh", "1c", 0.5, 0.5, 0], ["Rh", "2h", 0.5, 0.5, 0.1967], ["Rh", "2h", 0.5, 0.5, 0.4002], ["Ir", "1b", 0, 0, 0.5]], "relaxed_in": "r²SCAN", "starting_structure": "a calculated one from the Alexandria database"}, "values": {"plasma_frequency_eV": 4.67, "rms_fermi_velocity_1e5_m_per_s": 4.55, "resistivity_times_mean_free_path_1e-16_ohm_m2": 11.7, "lowest_plasma_frequency_eV": 1.45, "highest_plasma_frequency_eV": 5.63, "resistivity_times_mean_free_path_along_best_axis_1e-16_ohm_m2": 8.08, "resistivity_times_mean_free_path_along_worst_axis_1e-16_ohm_m2": 106}, "ground_state": {"method": "r²SCAN", "program": "dft", "energy_above_hull_meV_per_atom": 92, "magnetic_order": "antiferromagnetic"}, "notes_on_the_results": {"notes": ["The plasma frequency is 5.63 eV in the ab plane and 1.45 along c, with a root mean square of 4.67. On their own k-mesh, these sums have 0.59 states per eV and atom at the Fermi level.", "The resistivity times λ is 8.08 × 10⁻¹⁶ Ω m² in the ab plane and 106 along c, with a harmonic mean of 11.7."]}, "run_times": {"this_property": ["r²SCAN single point with band energies, 13 runs (20 atoms, 288 k-points, spin-polarised): from 47 s (bands at 256 k-points) to 2.4 min (bands at 320 k-points) on 16 vCPUs, summing to 20 min.", "BoltzTraP2, band interpolation and Boltzmann transport, 5 runs (20 atoms, 52 bands): from 10 s (42 irreducible k-points) to 28 s (1,248 irreducible k-points) on 4 vCPUs (AMD EPYC), summing to 76 s.", "Together these used 5.4 vCPU-hours."]}}